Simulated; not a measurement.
{"formula": "CaMn2O4", "space_group": "Pbcm", "property": "phonon spectrum", "method": {"name": "harmonic phonons by finite displacements in r²SCAN+U", "program": "The DFT code for the forces and phonopy 4.13 for the interpolation, with our own scripts for the force constants and sums", "known_error": "In our tests of r²SCAN on magnetic insulators, mostly with a U, the highest optical frequency at Γ, without any longitudinal shift, was typically 1% from the measured one and at worst 35% (17 crystals), and the entropy, which lacks the spins' part, up to 22% too low (4)."}, "notes": ["The force constants are from frozen waves at 12 distinct wavevectors, on a superlattice that is at least 12 Å across.", "The LO–TO splitting is from Born charges and ε∞ found by perturbation theory with PBEsol+U, on the crystal as relaxed in PBEsol+U, with a U of 3.9 eV on Mn, so the longitudinal modes and the highest frequency are less sure than the rest.", "The optical frequencies at Γ are without the shift of the longitudinal modes.", "The sums over the modes are given whether or not the crystal survives to each temperature, and leave out anharmonicity, thermal expansion and the spins' part.", "An instability between the calculated wavevectors could be missed, as could a weak one to a uniform strain.", "The Debye temperature is that of a Debye spectrum with the same mean frequency, and can lie far from the usual one, which rests on the sound waves.", "The dispersion's lines are in the reciprocal axes of the conventional cell, and run from Γ up to the wave that doubles the primitive cell. A point with * is interpolated, which is least sure for the lowest branches, and can make a real mode imaginary. At ζ = 0 the longitudinal modes have their shift for that direction.", "Wavevectors q are in the reciprocal axes of the conventional cell.", "The remaining notes are on the crystal's structure and ground state.", "In our tests on oxides, the gap in r²SCAN with a U missed measured ones by 0.5 eV on average, and was about as often too wide as too narrow.", "r²SCAN+U can choose the wrong magnetic order, or give one to a crystal that really has none."], "values": {"has_imaginary_modes": false, "highest_frequency_cm-1": 743, "optical_frequencies_at_gamma_cm-1": [95, 102, 106, 117, 120, 120, 122, 129, 142, 152, 159, 161, 163, 174, 175, 183, 188, 196, 203, 213, 220, 226, 232, 236, 240, 243, 257, 261, 262, 264, 268, 274, 277, 278, 282, 293, 293, 309, 318, 319, 335, 343, 344, 345, 346, 349, 376, 382, 388, 390, 394, 395, 406, 441, 454, 458, 460, 468, 468, 472, 493, 514, 517, 520, 526, 533, 546, 552, 568, 572, 578, 598, 616, 628, 635, 653, 660, 665, 670, 671, 717], "highest_longitudinal_frequency_at_gamma_cm-1": 739, "frequencies_at_zone_boundary_cm-1": {"q = (0, 1/2, 0)": [62, 62, 74, 74, 103, 103, 110, 110, 126, 126, 135, 135, 148, 148, 150, 150, 172, 172, 194, 194, 198, 198, 209, 209, 238, 238, 246, 246, 257, 257, 261, 261, 262, 262, 275, 275, 282, 282, 299, 299, 301, 301, 329, 329, 343, 343, 350, 350, 369, 369, 389, 389, 397, 397, 398, 398, 452, 452, 454, 454, 472, 472, 500, 500, 524, 524, 524, 524, 550, 550, 570, 570, 577, 577, 631, 631, 645, 645, 645, 645, 674, 674, 700, 700], "q = (0, 0, 1/2)": [64, 64, 75, 75, 99, 99, 127, 127, 129, 129, 133, 133, 137, 137, 154, 154, 180, 180, 180, 180, 193, 193, 215, 215, 239, 239, 246, 246, 258, 258, 262, 262, 272, 272, 274, 274, 288, 288, 289, 289, 306, 306, 335, 335, 340, 340, 343, 343, 357, 357, 381, 381, 393, 393, 403, 403, 449, 449, 450, 450, 464, 464, 494, 494, 513, 513, 530, 530, 547, 547, 553, 553, 602, 602, 626, 626, 634, 634, 634, 634, 684, 684, 742, 742], "q = (0, 1/2, 1/2)": [83, 83, 83, 83, 92, 92, 92, 92, 133, 133, 133, 133, 158, 158, 158, 158, 183, 183, 183, 183, 210, 210, 210, 210, 227, 227, 227, 227, 258, 258, 258, 258, 269, 269, 269, 269, 291, 291, 291, 291, 321, 321, 321, 321, 344, 344, 344, 344, 373, 373, 373, 373, 400, 400, 400, 400, 449, 449, 449, 449, 492, 492, 492, 492, 517, 517, 517, 517, 547, 547, 547, 547, 615, 615, 615, 615, 632, 632, 632, 632, 708, 708, 708, 708], "q = (1/2, 0, 1/2)": [115, 115, 130, 130, 146, 146, 150, 150, 168, 168, 172, 172, 188, 188, 196, 196, 204, 204, 212, 212, 222, 222, 236, 236, 263, 263, 271, 271, 273, 273, 277, 277, 296, 296, 300, 300, 322, 322, 323, 323, 340, 340, 341, 341, 359, 359, 371, 371, 395, 395, 402, 402, 432, 432, 439, 439, 458, 458, 466, 466, 472, 472, 484, 484, 518, 518, 518, 518, 546, 546, 546, 546, 586, 586, 589, 589, 609, 609, 616, 616, 637, 637, 643, 643], "q = (1/2, 0, 0)": [115, 117, 121, 130, 135, 144, 164, 165, 167, 170, 175, 176, 178, 182, 182, 183, 206, 209, 216, 217, 229, 230, 231, 236, 236, 260, 264, 264, 271, 278, 279, 282, 290, 300, 304, 312, 324, 326, 326, 328, 339, 340, 345, 348, 350, 355, 372, 384, 392, 400, 401, 406, 425, 434, 446, 449, 452, 456, 459, 466, 471, 473, 488, 499, 508, 510, 526, 527, 529, 535, 550, 552, 572, 575, 581, 584, 610, 610, 626, 629, 632, 638, 641, 645], "q = (1/2, 1/2, 0)": [118, 118, 118, 118, 141, 141, 143, 143, 172, 172, 180, 180, 186, 186, 203, 203, 209, 209, 217, 217, 217, 217, 231, 231, 252, 252, 263, 263, 274, 274, 282, 282, 298, 298, 304, 304, 306, 306, 338, 338, 339, 339, 349, 349, 357, 357, 377, 377, 393, 393, 408, 408, 441, 441, 443, 443, 449, 449, 460, 460, 464, 464, 503, 503, 504, 504, 528, 528, 532, 532, 551, 551, 578, 578, 578, 578, 610, 610, 629, 629, 634, 634, 643, 643], "q = (1/2, 1/2, 1/2)": [124, 124, 124, 124, 135, 135, 135, 135, 183, 183, 183, 183, 192, 192, 192, 192, 204, 204, 204, 204, 234, 234, 234, 234, 267, 267, 267, 267, 272, 272, 272, 272, 296, 296, 296, 296, 316, 316, 316, 316, 350, 350, 350, 350, 363, 363, 363, 363, 400, 400, 400, 400, 440, 440, 440, 440, 454, 454, 454, 454, 479, 479, 479, 479, 519, 519, 519, 519, 548, 548, 548, 548, 588, 588, 588, 588, 612, 612, 612, 612, 640, 640, 640, 640]}, "dispersion_cm-1": {"(ζ, 0, 0)": {"ζ = 0": [0, 0, 0, 95, 102, 106, 117, 120, 120, 122, 129, 142, 152, 159, 161, 163, 174, 175, 188, 188, 196, 203, 216, 220, 226, 232, 235, 239, 243, 257, 261, 262, 264, 268, 274, 277, 282, 293, 293, 309, 310, 318, 321, 335, 343, 344, 345, 346, 376, 382, 385, 390, 394, 395, 406, 441, 452, 454, 458, 468, 468, 472, 493, 493, 514, 517, 520, 526, 533, 546, 552, 568, 572, 578, 598, 628, 631, 635, 653, 660, 670, 671, 680, 717], "ζ = 1/4": [84, 91, 113, 115, 122, 126, 128, 137, 139, 145, 168, 170, 172, 174, 180, 181, 190, 197, 213, 216, 218, 222, 224, 226, 231, 240, 243, 249, 259, 261, 265, 280, 284, 287, 291, 296, 302, 304, 310, 317, 322, 327, 338, 344, 345, 353, 364, 366, 375, 384, 398, 402, 419, 424, 431, 436, 451, 457, 459, 464, 467, 470, 485, 493, 515, 519, 520, 527, 532, 546, 548, 550, 571, 576, 585, 607, 623, 630, 632, 645, 648, 651, 655, 678], "ζ = 1/2": [115, 117, 121, 130, 135, 144, 164, 165, 167, 170, 175, 176, 178, 182, 182, 183, 206, 209, 216, 217, 229, 230, 231, 236, 236, 260, 264, 264, 271, 278, 279, 282, 290, 300, 304, 312, 324, 326, 326, 328, 339, 340, 345, 348, 350, 355, 372, 384, 392, 400, 401, 406, 425, 434, 446, 449, 452, 456, 459, 466, 471, 473, 488, 499, 508, 510, 526, 527, 529, 535, 550, 552, 572, 575, 581, 584, 610, 610, 626, 629, 632, 638, 641, 645]}, "(0, ζ, 0)": {"ζ = 0": [0, 0, 0, 102, 102, 106, 117, 120, 120, 122, 129, 142, 152, 159, 161, 163, 174, 175, 183, 188, 196, 203, 213, 220, 230, 232, 235, 239, 243, 257, 261, 264, 268, 269, 277, 278, 282, 293, 293, 298, 309, 318, 319, 338, 343, 344, 345, 346, 349, 376, 382, 388, 390, 394, 395, 406, 441, 454, 460, 468, 468, 470, 493, 514, 517, 520, 526, 533, 546, 552, 561, 568, 572, 598, 616, 628, 635, 644, 653, 665, 667, 670, 671, 717], "ζ = 1/4*": [32, 38, 56, 90, 101, 102, 108, 120, 124, 128, 132, 139, 150, 153, 161, 161, 171, 172, 182, 196, 197, 199, 214, 215, 219, 244, 244, 248, 251, 252, 257, 259, 269, 271, 271, 280, 281, 288, 296, 298, 305, 310, 325, 332, 342, 345, 350, 350, 354, 379, 383, 387, 393, 395, 397, 404, 445, 454, 456, 460, 470, 472, 494, 510, 518, 522, 526, 530, 548, 551, 567, 569, 571, 589, 625, 629, 638, 645, 648, 656, 670, 671, 686, 712], "ζ = 1/2": [62, 62, 74, 74, 103, 103, 110, 110, 126, 126, 135, 135, 148, 148, 150, 150, 172, 172, 194, 194, 198, 198, 209, 209, 238, 238, 246, 246, 257, 257, 261, 261, 262, 262, 275, 275, 282, 282, 299, 299, 301, 301, 329, 329, 343, 343, 350, 350, 369, 369, 389, 389, 397, 397, 398, 398, 452, 452, 454, 454, 472, 472, 500, 500, 524, 524, 524, 524, 550, 550, 570, 570, 577, 577, 631, 631, 645, 645, 645, 645, 674, 674, 700, 700]}, "(0, 0, ζ)": {"ζ = 0": [0, 0, 0, 95, 103, 106, 117, 120, 120, 124, 129, 142, 152, 159, 161, 163, 174, 175, 183, 188, 196, 203, 213, 220, 226, 235, 239, 243, 257, 261, 262, 264, 268, 268, 274, 277, 278, 282, 293, 293, 309, 318, 319, 335, 344, 345, 346, 347, 349, 376, 382, 388, 390, 394, 395, 406, 441, 454, 458, 460, 468, 468, 472, 493, 514, 517, 520, 528, 533, 546, 568, 572, 578, 598, 605, 616, 628, 653, 660, 665, 670, 671, 717, 739], "ζ = 1/4*": [32, 39, 70, 91, 96, 99, 109, 119, 126, 126, 129, 135, 145, 159, 163, 170, 173, 173, 182, 191, 196, 196, 203, 221, 221, 245, 246, 250, 256, 258, 259, 266, 267, 271, 271, 275, 278, 284, 293, 297, 309, 313, 324, 337, 343, 345, 345, 345, 347, 370, 379, 387, 391, 393, 398, 406, 444, 447, 456, 462, 466, 466, 476, 501, 507, 520, 522, 526, 541, 546, 562, 564, 588, 607, 609, 618, 627, 641, 649, 655, 678, 680, 729, 742], "ζ = 1/2": [64, 64, 75, 75, 99, 99, 127, 127, 129, 129, 133, 133, 137, 137, 154, 154, 180, 180, 180, 180, 193, 193, 215, 215, 239, 239, 246, 246, 258, 258, 262, 262, 272, 272, 274, 274, 288, 288, 289, 289, 306, 306, 335, 335, 340, 340, 343, 343, 357, 357, 381, 381, 393, 393, 403, 403, 449, 449, 450, 450, 464, 464, 494, 494, 513, 513, 530, 530, 547, 547, 553, 553, 602, 602, 626, 626, 634, 634, 634, 634, 684, 684, 742, 742]}}, "density_of_states": {"bin_width_cm-1": 40, "percent_of_modes": [0, 1, 5, 8, 8, 9, 10, 8, 8, 6, 4, 8, 5, 7, 4, 6, 4, 1, 0]}, "mean_frequency_cm-1": 356, "mean_frequency_by_element_cm-1": {"Ca": 238, "Mn": 269, "O": 428}, "debye_temperature_of_the_mean_frequency_K": 682, "widest_gap_cm-1": 0, "zero_point_energy_meV_per_atom": 66.1, "vibrational_free_energy_meV_per_atom": {"50 K": 66, "100 K": 65, "200 K": 57, "298 K": 43, "600 K": -39, "1000 K": -204}, "vibrational_entropy_J_per_K_mol_atoms": {"50 K": 0.7, "100 K": 3.5, "200 K": 11.1, "298 K": 18.0, "600 K": 33.1, "1000 K": 45.2}, "isochoric_heat_capacity_J_per_K_mol_atoms": {"50 K": 1.9, "100 K": 7.0, "200 K": 15.1, "298 K": 19.2, "600 K": 23.2, "1000 K": 24.3}, "isochoric_specific_heat_at_298_K_J_per_g_K": 0.629, "mean_on_site_force_constant_N_per_m": {"Ca": 151, "Mn": 311, "O": 194}, "rms_displacement_along_one_axis_at_298_K_Å": {"Ca": 0.074, "Mn": 0.07, "O": 0.076}, "rms_displacement_along_one_axis_at_0_K_Å": {"Ca": 0.045, "Mn": 0.04, "O": 0.055}, "rms_displacement_by_axis_at_298_K_Å": {"Ca": {"a": 0.065, "b": 0.075, "c": 0.08}, "Mn": {"a": 0.08, "b": 0.068, "c": 0.059}, "O": {"a": 0.081, "b": 0.076, "c": 0.07}}}, "structure": {"cell": {"a": 3.162, "b": 9.994, "c": 9.696}, "sites": [["Ca", "4d", 0.1815, 0.1478, 0.25], ["Mn", "8e", 0.2984, 0.6126, 0.5684], ["O", "4c", 0.093, 0.25, 0], ["O", "4d", 0.3099, 0.8152, 0.25], ["O", "8e", 0.3015, 0.5275, 0.1079]], "relaxed_in": "r²SCAN+U (U = 1.7 eV on Mn)", "starting_structure": "a measured one from the Crystallography Open Database"}, "ground_state": {"method": "r²SCAN+U", "program": "dft", "energy_above_hull_meV_per_atom": 0, "magnetic_order": "antiferromagnetic"}, "notes_on_the_results": {"notes": ["The zone's boundary is listed only where a wave doubles the cell. The softest mode there has 56% of its kinetic energy on Mn, 27% on O and 17% on Ca, and moves the atoms mostly along a.", "The spectrum has no gap wider than 6 cm⁻¹.", "The forces are those of its calculated antiferromagnetic order at 0 K."]}, "run_times": {"this_property": ["r²SCAN+U single point, 152 runs (spin-polarised): from 50 s (56 atoms, 64 k-points) to 6.9 min (112 atoms, 32 k-points) on 16 vCPUs (AMD EPYC), summing to 9.2 h.", "PBEsol+U single point, 2 runs (56 atoms, 16 k-points, spin-polarised): 33 to 76 s each on 4 vCPUs.", "PBEsol+U single point (56 atoms, 72 k-points, spin-polarised): 31 s on 16 vCPUs (AMD EPYC).", "PBEsol+U search for the lowest filling of the orbitals (56 atoms, 8 k-points, spin-polarised, light settings): 45 s on 4 vCPUs (AMD EPYC).", "PBEsol+U relaxation (56 atoms, 16 k-points, spin-polarised, 5 steps): 30 s on 16 vCPUs (AMD EPYC).", "PBEsol+U single point with band energies, 2 runs (56 atoms, 72 k-points, spin-polarised): 32 s (bands at 4 k-points) and 71 s (bands at 54 k-points) on 16 vCPUs (AMD EPYC).", "PBEsol+U DFPT permittivity and Born charges with their ground state (56 atoms, 24 k-points, further k-points of its own for the field's response, spin-polarised): 2.1 min on 16 vCPUs (AMD EPYC).", "phonopy, phonon spectrum and thermal properties from given force constants (28 atoms): 11 s on 4 vCPUs (Intel Xeon).", "phonopy, phonon density of states from given force constants (28 atoms): 3 s on 4 vCPUs (AMD EPYC).", "phonopy, phonon dispersion from given force constants (28 atoms): 2 s on 4 vCPUs (AMD EPYC).", "Together these used 148 vCPU-hours."]}}